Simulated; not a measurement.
{"film": "amorphous In–Zn oxide (In:Zn = 2:1)", "defect": "one added H", "method": "Plane-wave PAW DFT in VASP 6.6.1, with the potentials In_d, Ga_d_GW, Zn, O and H, at 450 eV, in a periodic amorphous cell of about 72 metal atoms, made self-consistent at the one k-point (¼, ¼, ¼). Each run begins with a rough one in PBEsol, which in a charged cell gives a BRMIX warning, as it starts from neutral atoms. Every run is a single point at a structure that r²SCAN relaxed in our DFT code, in a cell that a learned potential had quenched. A defect's structure is a minimum from a search about one site. It needn't be the lowest there, nor its charge the stable one. The cell has one defect for about 100 O, and a uniform background cancels any charge. Its O are matched to the perfect film's by the least movement, which also names any vacant site, and a distance from the defect is from the nearest of that site and its H. r²SCAN and LAK are meta-GGAs, and HSE06 is a screened hybrid. A shift is a core electron's binding energy, as XPS sees it, less its element's mean in the perfect cell. An initial-state shift has no hole, and is that of the depth of r²SCAN's 1s level, for the metals too. A shift with the hole comes from the cost in total energy of taking an electron from one atom's O 1s, In 3d, Ga 2p or Zn 2p shell and out of the cell, while the valence electrons relax, without spin, and the atoms and the other core electrons are held. That cost less the 1s level's depth is set against its mean over eight O, or two atoms of that metal, drawn at random from the perfect cell, and the difference is added to the initial-state shift. A defect's cell is aligned with the perfect one on the levels of the half of the atoms that lie furthest from the defect. The atoms described are any hydroxyl's O, the nearest metal to any H on metal and, where electrons are trapped, the nearby metal or pair of metals whose spheres gain most s electrons in r²SCAN. Beside an H, those must also match the metals that hold the electrons in our DFT code. If that leaves no O or no metal, the most changed one is added, which is that within 4 Å whose 1s level the defect moves most, up or down. In, Ga and Zn count as bonded to O within 2.65, 2.35 and 2.5 Å, and to H within 2.45, 2.2 and 2.25, and H to O within 1.3.", "film's_making": "The film is modelled by 8 cubic, periodic and stoichiometric cells of 168 atoms, with no surface and no hydrogen of their own. A learned potential cooled each from a melt, at 30 K/ps from 1,900 to 700 K, at no pressure. Most compositions were cooled more slowly, but those like this one then tend to crystallise. r²SCAN relaxed the cells to zero pressure, though a cube keeps a shear stress of about 1 GPa, and aged them: it put a vacancy (neutral, and +2) or a proton at each O, or a hydride beside each metal atom, relaxed, undid that and relaxed again, and kept any form that was over 0.04 eV lower with no O–O or metal–metal bond. A wider search can still find lower ones. A sputtered or ALD film isn't made so, and its structure may differ.", "known_errors": "An initial-state shift can have the wrong sign beside a defect: in our first 450 or so defects, r²SCAN's hole added 0.4 to 1.0 eV at a hydroxyl, and took 0.3 to 1.0 eV from a metal with trapped electrons, 0.2 ± 0.1 from a hydride's metal and 0.1 ± 0.2 from an O beside a vacancy. Beside a charged defect that was alone, with no free carriers, the shifts would be roughly 0.2 eV higher for each positive charge and lower for each negative one, which can be 100% of them, and that isn't added. The few drawn atoms leave the zero of the shifts with a hole unsure by about 0.04 eV, or 8% of a shift of 0.5 eV. In five defects' cells, a cutoff of 600 eV or four k-points moved r²SCAN's shifts by at most 0.01 eV, or 2% of their mean size. Between gases, such shifts were within about 5% of those of PySCF with all electrons, though each metal had only two or three gases. No larger cell was tried, and no second code has repeated a film.", "lab_check": "Against hydroxyls' measured O 1s shifts in eight crystalline hydroxides and oxyhydroxides, r²SCAN's were 14% (0.16 eV) off on average, mostly too small, which passes our bar of 25%. LAK's and HSE06's were 12% off. In amorphous InGaZnO₄, ZnGa₂O₄ and ZnAl₂O₄, seven separations of O 1s from a metal's line, less the same in that metal's own oxide, were 92% (0.23 eV) off in r²SCAN, which misses that bar, though the sources themselves scatter by 0.1 to 0.3 eV. The shifts of metal–metal bonds in GaSe and InSe had the right sign and were 33% too small, but are too few for a test. No shift at a vacancy or a hydride was checked.", "series": "XPS shifts: added H atoms in amorphous In–Zn oxide (In:Zn = 2:1)", "cell": {"name": "cell 8, site 113", "atoms_with_no_defect": "In48 Zn24 O96", "side_Å": 13.08, "film's_density_g/cm³": 6.48}, "charge": "−1", "hydrogen_is": "H on metal", "atoms_within_4_Å_of_the_defect_or_described_below,_by_their_numbers_in_this_cell,_xyz_in_Å": "H 168: 0.00 0.00 0.00; Zn 51: -1.83 0.10 0.55; In 33: 1.11 1.42 0.88; Zn 59: -0.23 0.83 -1.87; O 132: -1.11 1.88 1.41; O 130: -2.13 0.65 -1.38; O 153: 0.29 -0.94 -2.53; O 123: 0.82 2.37 -1.06; O 82: 2.70 0.50 -0.37; O 122: -1.64 -2.23 -0.61; Zn 54: 2.13 -0.67 -1.77; O 104: 0.96 0.22 2.70; O 113: -1.62 -0.89 2.28; In 35: 0.12 -2.94 -1.46; O 115: 2.17 -2.54 -0.82; In 26: 0.09 -1.74 3.22; In 40: -1.21 1.02 3.34; In 4: -3.03 -1.16 -1.85; Zn 62: 2.65 -2.43 1.10", "about_this_form": ["This form came from a search for H on metal, which usually isn't the lowest at this charge: in r²SCAN a hydroxyl beside a metal–metal bond is often lower."], "atoms": [{"line": "O 1s of atom 132", "is": "the most changed O within 4 Å", "neighbours_(and_how_many_O_each_metal_has)": "Zn at 2.10 Å (4 O), In at 2.11 Å (4 O), In at 2.11 Å (6 O), In at 2.32 Å (6 O)", "from_the_defect_Å": 2.59, "in_the_perfect_film": "Zn at 1.99 Å (4 O), In at 2.14 Å (6 O), In at 2.15 Å (4 O), In at 2.29 Å (6 O)", "moved_from_there_Å": 0.16, "initial-state_shift_in_r²SCAN_eV": -0.28, "of_which_the_change_from_the_perfect_film_eV": -0.43, "shift_with_the_hole_eV": {"r²SCAN": -0.39, "LAK": -0.38, "HSE06": -0.4}}, {"line": "Zn 2p of atom 51", "is": "the nearest metal to an H on metal", "neighbours": "O at 2.00, 2.03, 2.10 and 2.13 Å; H at 1.91 Å; nearest metal In at 2.97 Å", "from_the_defect_Å": 1.91, "in_the_perfect_film": "O at 1.97, 1.97, 1.99 and 2.04 Å; nearest metal In at 2.93 Å", "moved_from_there_Å": 0.41, "initial-state_shift_in_r²SCAN_eV": 0.04, "of_which_the_change_from_the_perfect_film_eV": -0.21, "shift_with_the_hole_eV": {"r²SCAN": -0.09, "LAK": -0.08, "HSE06": -0.1}}], "other_atoms_within_4_Å": {"columns": "the atom (and its neighbours), its distance from the defect in Å, its initial-state shift in r²SCAN, and the change in that from the perfect film, in eV", "rows": ["In 33 (6 O and 1 H, was 6 O) 2.01 0.01 -0.20", "Zn 59 (4 O and 1 H, was 4 O) 2.06 -0.15 -0.23", "O 130 (In2Zn2) 2.62 0.09 -0.37", "O 153 (In2Zn2) 2.72 -0.24 -0.18", "O 123 (In3Zn) 2.72 -0.45 -0.29", "O 82 (In3Zn) 2.77 -0.24 -0.21", "O 122 (In3) 2.83 -0.10 0.03", "Zn 54 (5 O) 2.85 -0.04 -0.05", "O 104 (In4) 2.88 -0.17 -0.11", "O 113 (In3Zn) 2.93 -0.34 -0.08", "In 35 (5 O) 3.28 -0.32 0.02", "O 115 (InZn3) 3.44 0.01 -0.04", "In 26 (6 O) 3.66 0.04 -0.05", "In 40 (6 O) 3.69 -0.08 -0.12", "In 4 (5 O) 3.74 0.15 -0.09", "Zn 62 (4 O) 3.76 0.17 0.02"]}, "initial-state_shifts_in_r²SCAN_of_the_cell's_96_O": {"mean_change_from_the_perfect_film_of_the_9_within_4_Å_eV": -0.19, "greatest_eV": {"here": 0.75, "at_the_same_sites_in_the_perfect_film": 0.82}, "number_over_+0.8_eV": {"here": 0, "at_the_same_sites_in_the_perfect_film": 1}}, "rough_addition_to_the_shifts_beside_the_defect_if_it_were_alone,_with_no_background_or_free_carriers,_as_a_point_charge_in_the_film's_calculated_static_permittivity_eV": -0.18, "mean_seconds_for_one_hole_on_16_vCPUs,_with_the_last_two_starting_from_r²SCAN's_orbitals": {"the start in PBEsol": 254, "r²SCAN": 500, "LAK": 490, "HSE06": 2498}, "run_times": ["r²SCAN ground state, with core levels and field gradients, in VASP, 2 runs (168 to 169 atoms): 753 to 870 s each on 16 vCPUs (AMD EPYC).", "single points with a core hole in r²SCAN, then LAK, then HSE06, in VASP, 2 runs (169 atoms): 3,738 to 3,749 s each on 16 vCPUs (Intel Xeon).", "LAK ground state, with core levels and field gradients, in VASP (169 atoms): 775 s on 16 vCPUs (AMD EPYC).", "HSE06 ground state, with core levels and field gradients, in VASP (169 atoms): 2,511 s on 16 vCPUs (Intel Xeon)."]}